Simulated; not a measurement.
{"formula": "Li4ZnTeO6", "space_group": "C2", "property": "orbital make-up of the electronic states", "method": {"name": "r²SCAN, with Löwdin's projections of the states", "program": "our DFT code", "known_error": "In our tests on 61 crystals, our DFT code and VASP agreed within 0.05 eV on a centre and 1 point on a share nine times in ten, but another choice of orbitals often changes a share by 10 to 60% of itself, and typically moves a centre by 0.1 eV, or by 0.3 for an early metal's d and 0.7 for a metal's p."}, "notes": ["Our DFT code projects the states on free atoms' orbitals, made orthogonal by Löwdin's method, and our own script averages over energy, so counts and shares are approximate.", "A shell's centre is the mean energy of the middle 80% of its filled states, over all its element's atoms, and its marks are the means around their 10% and 90% points. Its count includes its share of the bonds, so a formally empty shell has one too.", "What a shell has below the lowest energy that is counted, as in the 2s bands of N, O and F, is left out, so its count can be short.", "In our tests against measurement (in arXiv:1505.05245 and arXiv:2007.11150), r²SCAN put the d states of Zn and Cd 1.6 to 3.2 eV too high.", "Energies are from the valence-band top, and states are counted down to −12 eV, or −17 for Zn 3d and Te 5s. A shell may have gaps between its marks, so its centre is a mean and needn't be a level. Weight in a distant band can pull a mark far out, and the centre too.", "The shares of the highest filled and the lowest empty state are means over any states that are degenerate with them. Those within 0.3 eV can differ, since a flatter band nearby can outweigh that state.", "These states are calculated without spin–orbit coupling, which would split Te 5p.", "The remaining notes are on the crystal's structure and ground state.", "The gap in r²SCAN is typically 20 to 30% too narrow, by our tests."], "caution": "Some of these results are doubtful; see the notes after them.", "structure": {"cell": {"a": 5.196, "b": 8.915, "c": 5.14, "beta": 110.51}, "sites": [["Li", "2a", 0, 0, 0], ["Li", "2a", 0, 0.3248, 0], ["Li", "2a", 0, 0.6633, 0], ["Li", "2b", 0, 0.1623, 0.5], ["Zn", "2b", 0, 0.8303, 0.5], ["Te", "2b", 0, 0.4959, 0.5], ["O", "4c", 0.2285, 0.4946, 0.2751], ["O", "4c", 0.2267, 0.6509, 0.7359], ["O", "4c", 0.2342, 0.3443, 0.7356]], "relaxed_in": "r²SCAN", "starting_structure": "a calculated one from the Open Quantum Materials Database"}, "values": {"filled_shells": {"Zn 3d": {"electrons_per_atom": 9.9, "centre_eV": -4.14, "lower_mark_eV": -5.2, "upper_mark_eV": -1.8}, "Te 5s": {"electrons_per_atom": 0.7, "centre_eV": -9.18, "lower_mark_eV": -9.4, "upper_mark_eV": -9.0}, "Te 5p": {"electrons_per_atom": 1.3, "centre_eV": -5.36, "lower_mark_eV": -5.9, "upper_mark_eV": -3.6}, "O 2p": {"electrons_per_atom": 5.2, "centre_eV": -2.46, "lower_mark_eV": -5.4, "upper_mark_eV": -0.6}}, "shares_within_0.3_eV_of_the_valence_band_top_percent": {"O 2p": 83, "Zn 3d": 15, "the rest": 2}, "shares_within_0.3_eV_of_the_conduction_band_bottom_percent": {"O 2p": 35, "Te 5s": 20, "the rest": 45}, "shares_of_the_highest_filled_state_percent": {"O 2p": 85, "Zn 3d": 14, "the rest": 1}, "shares_of_the_lowest_empty_state_percent": {"O 2p": 31, "Te 5s": 18, "the rest": 51}}, "ground_state": {"method": "r²SCAN", "program": "our DFT code", "energy_above_hull_meV_per_atom": 0, "magnetic_order": "none"}, "notes_on_the_results": {"notes": ["The rest of the states lies in shells that aren't named, such as most elements' outer s, or in no orbital, as between the atoms. At the conduction-band bottom it is so large that the named shells are a poor description. Most metals' empty p shells aren't projected on, so their neighbours' counts and shares take in part of that weight."]}, "run_times": {"this_property": ["Our DFT code, r²SCAN single point with density of states (12 atoms, 180 k-points, 2,028-point k-mesh for the density of states): 55 s on 16 vCPUs (Intel Xeon)."]}}